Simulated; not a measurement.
{"formula": "BaCo2O4", "space_group": "Pmmn", "property": "band gap under pressure", "method": {"name": "r²SCAN+U (U = 2.3 eV on Co), from cells of slightly less and more volume with the shape and atoms relaxed, at 0 K", "program": "dft", "known_error": "In our tests of r²SCAN on nine mostly stiff crystals without moments, the gap's dE/d ln V was on average 1.0 eV from the measured one and its dE/dP 7 meV per GPa, though a soft crystal's error per GPa can be many times that."}, "notes": ["The remaining notes are on the crystal's structure and ground state.", "In a compound of low-spin Fe, Co or Ni without moments, the gap in r²SCAN+U can be too wide as well as too narrow."], "caution": "Some of these results are doubtful; see the notes after them.", "structure": {"origin_choice": 2, "cell": {"a": 5.736, "b": 12.08, "c": 4.984}, "sites": [["Ba", "2a", 0.25, 0.25, 0.1276], ["Ba", "2b", 0.25, 0.75, 0.4452], ["Co", "4c", 0, 0, 0], ["Co", "4e", 0.25, 0.0022, 0.4993], ["O", "4e", 0.25, 0.0822, 0.8263], ["O", "4e", 0.25, 0.579, 0.1616], ["O", "8g", 0.0021, 0.583, 0.666]], "relaxed_in": "r²SCAN+U (U = 2.3 eV on Co)", "starting_structure": "a guess, made by putting other elements into another crystal's structure, and relaxing or resizing it with learned potentials"}, "values": {"gap_slope_with_pressure_meV_per_GPa": 6.6, "gap_slope_with_log_volume_eV": -0.98, "least_direct_gap_slope_with_log_volume_eV": -1.27, "hydrostatic_bulk_modulus_GPa": 149}, "ground_state": {"method": "r²SCAN+U", "program": "dft", "energy_above_hull_meV_per_atom": 14, "band_gap_eV": 2.55, "magnetic_order": "none"}, "notes_on_the_results": {"notes": ["With 2% less and more volume (steps of 0.02 in ln V), and the shape and atoms relaxed, the pressure changes by +3.11 and −2.86 GPa, which is a bulk modulus of 149 GPa. Each 1% of volume changes a by 0.35%, b by 0.34% and c by 0.32%.", "The r²SCAN+U gap changes by +20 meV when squeezed and by −20 meV when stretched, so dE/d ln V is −0.98 eV and dE/dP is 6.6 meV per GPa.", "The least direct gap changes by +26 meV when squeezed and by −25 meV when stretched, so its dE/d ln V is −1.27 eV and its dE/dP is 8.5 meV per GPa.", "A slope of under 1 eV in the volume is within the method's error, so even its sign is unsure."]}, "run_times": {"this_property": ["r²SCAN+U relaxation in a fixed cell, 6 runs (28 atoms, 120 k-points): from 19 s (1 step) to 34 s (4 steps) on 16 vCPUs (AMD EPYC), summing to 2.6 min.", "r²SCAN+U single point with band energies, 3 runs (28 atoms, 120 k-points): from 20 s to 25 s (both of those: bands at 38 k-points) on 16 vCPUs (AMD EPYC), summing to 69 s.", "Together these used 60 vCPU-minutes."]}}